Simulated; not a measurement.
{"formula": "SrB6", "space_group": "Pm-3m", "property": "vacancy", "of": {"defect": "B vacancy", "charge": 0}, "method": {"name": "r²SCAN supercell, relaxed in a fixed cell", "program": "dft", "known_error": "In 25 pure metals the vacancy's energy was 0.3 eV from the measured one on average and up to 1.1 eV off; no alloy or metallic compound was checked, and of magnetic compounds only two oxides, whose O vacancies were 0.3 and 0.9 eV too high."}, "notes": ["It is in a supercell of 84 atoms that repeats every 10.3 Å.", "In the compound the chemical potential of B is at most its element's, and wherever it is lower, the vacancy costs less by as much."], "caution": "Some of these results are doubtful; see the notes after them.", "structure": {"cell": {"a": 4.189}, "sites": [["Sr", "1a", 0, 0, 0], ["B", "6f", 0.2035, 0.5, 0.5]], "relaxed_in": "r²SCAN", "starting_structure": "a measured one from the Crystallography Open Database"}, "values": {"formation_energy_with_its_atom_put_in_its_element_eV": 4.99, "the_same_with_no_atom_moved_eV": 5.49, "element_as": "α-rhombohedral B (space group R-3m)", "change_of_net_moment_muB": 0.0}, "ground_state": {"method": "r²SCAN", "program": "dft", "energy_above_hull_meV_per_atom": 0, "magnetic_order": "none"}, "notes_on_the_results": {"notes": ["Relaxing moves the nearest atoms: 5 B by 0.04 Å outwards on average.", "The defect shifts the Fermi level of so small a cell, so the energy can lie 0.5 eV above a lone defect's.", "A learned potential (PET-OMat) gave DFT its first guess, and found no other low minimum by pushing the atoms around this vacancy.", "The remaining notes are on the crystal's structure and ground state.", "The ground state's bands, in r²SCAN, touch or overlap only slightly, and that functional can close a real gap."]}, "run_times": {"this_property": ["The learned potential PET-OMat, relaxations of a supercell with a vacancy (83 atoms, 1 defect position): 50 s on 16 vCPUs (AMD EPYC).", "r²SCAN relaxation in a fixed cell, 2 runs (18 k-points): 44 s (84 atoms, 5 steps) and 66 s (83 atoms, 10 steps) on 16 vCPUs (AMD EPYC).", "r²SCAN single point, 5 runs: from 8 s (7 atoms, 720 k-points) to 75 s (83 atoms, 60 k-points) on 16 vCPUs, summing to 3.9 min.", "r²SCAN single point (7 atoms, 216 k-points): 6 s on 4 vCPUs (AMD EPYC).", "Together these used 1.8 vCPU-hours.", "Its runs, timed or not, include those on the perfect crystal, but not any shared ones behind its element's energy."]}}